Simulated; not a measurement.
{"formula": "RbYS2", "space_group": "R-3m", "property": "Seebeck coefficient against doping and temperature", "of": {"carriers": "electrons"}, "method": {"name": "Boltzmann equation at a constant relaxation time, on HSE06's bands with spin–orbit coupling, as our own script fitted them to its levels and r²SCAN's", "program": "The DFT code and BoltzTraP2 26.3.1", "known_error": "In our only tests with gaps over 1 eV in r²SCAN, on three oxides and TiCoSb, whose gaps reach 2.2 eV, it fell short of all 14 measured coefficients, typically by a third."}, "notes": ["BoltzTraP2 interpolated the bands from 257 k-points that symmetry leaves distinct, and misses further points near the edges by about 1 meV.", "Each mass is that of one parabolic band with as many electrons and the same conductivity or Seebeck coefficient.", "The values without an axis are for grains of all orientations side by side.", "While one sign of carrier conducts, the coefficient depends on how the relaxation time changes with energy, and not on its length. The second set of values has scattering in proportion to the density of states, which in doped crystals missed measurements by more, nearly always falling short, and sometimes had the wrong sign.", "The highest power factor is sought among the dopings of 10¹⁷ to 10²¹ per cm³ that give the coefficient the carriers' own sign, and leave the Fermi level within 0.5 eV of the gap.", "Doping only moves the Fermi level in the static crystal's bands, which is crude at 10²¹ per cm³. Phonon drag and polarons are left out, and whether the crystal can be so doped or so heated isn't calculated.", "The remaining notes are on the crystal's structure and ground state.", "The gap in r²SCAN+rVV10 is typically 20 to 30% too narrow, by our tests."], "structure": {"cell": {"a": 4.046, "c": 22.828}, "sites": [["Rb", "3a", 0, 0, 0], ["Y", "3b", 0, 0, 0.5], ["S", "6c", 0, 0, 0.2313]], "relaxed_in": "r²SCAN+rVV10", "starting_structure": "a measured one from the Crystallography Open Database"}, "values": {"net_doping_per_cm3": [1e+18, 1e+19, 1e+20, 1e+21], "seebeck_coefficient_microvolt_per_K": {"300 K": [-531, -334, -153, -41], "600 K": [-622, -424, -232, -80], "900 K": [-676, -478, -283, -114]}, "seebeck_coefficient_with_scattering_by_density_of_states_microvolt_per_K": {"300 K": [-480, -286, -114, -22], "600 K": [-572, -374, -186, -45], "900 K": [-623, -425, -232, -70]}, "seebeck_coefficient_by_axis_microvolt_per_K": {"a": {"300 K": [-532, -335, -153, -43], "600 K": [-624, -426, -234, -83], "900 K": [-680, -482, -287, -120]}, "c": {"300 K": [-529, -333, -150, -37], "600 K": [-617, -419, -227, -70], "900 K": [-666, -468, -272, -96]}}, "conductivity_over_relaxation_time_1e18_per_ohm_m_s": {"300 K": [0.052, 0.52, 5.1, 46], "600 K": [0.05, 0.5, 5.0, 45], "900 K": [0.048, 0.48, 4.8, 44]}, "conductivity_over_relaxation_time_by_axis_1e18_per_ohm_m_s": {"a": {"300 K": [0.057, 0.57, 5.6, 53], "600 K": [0.056, 0.56, 5.5, 52], "900 K": [0.054, 0.54, 5.4, 51]}, "c": {"300 K": [0.041, 0.41, 4.0, 34], "600 K": [0.039, 0.39, 3.8, 33], "900 K": [0.036, 0.36, 3.6, 30]}}, "fermi_level_above_the_conduction_band_bottom_eV": {"300 K": [-0.1, -0.03, 0.05, 0.25], "600 K": [-0.25, -0.12, 0.01, 0.24], "900 K": [-0.42, -0.24, -0.05, 0.23]}, "conductivity_mass_in_electron_masses": {"300 K": [0.54, 0.54, 0.55, 0.61], "600 K": [0.56, 0.56, 0.57, 0.62], "900 K": [0.59, 0.59, 0.59, 0.64]}, "seebeck_mass_in_electron_masses": {"300 K": [1.3, 1.3, 1.3, 1.4], "600 K": [1.4, 1.4, 1.4, 1.4], "900 K": [1.4, 1.4, 1.4, 1.4]}, "highest_power_factor_over_relaxation_time_1e10_W_per_m_K2_s": {"300 K": 12, "600 K": 33, "900 K": 59}, "doping_at_that_power_factor_per_cm3": {"300 K": 1e+20, "600 K": 4e+20, "900 K": 7e+20}, "seebeck_coefficient_at_that_power_factor_microvolt_per_K": {"300 K": -130, "600 K": -136, "900 K": -138}, "gap_of_these_bands_eV": 3.22}, "ground_state": {"method": "r²SCAN+rVV10", "program": "dft", "energy_above_hull_meV_per_atom": 0, "magnetic_order": "none"}, "notes_on_the_results": {"notes": ["The bands are r²SCAN's, corrected by a fit to HSE06's own levels at 56 k-points. Near the edges the fit misses a point that is left out of it by about 1 meV, on average.", "The bands have a gap of 3.22 eV, against a gap of 2.66 eV in r²SCAN with spin–orbit coupling.", "Within 0.3 eV of their bottom, the conduction bands have minima at the zone-boundary point k = (0, 0.5, 1) (3 valleys). Here k is in the reciprocal axes of the conventional cell. Valleys with a barrier of under 15 meV between them count as one."]}, "run_times": {"this_property": ["r²SCAN single point, 2 runs (4 atoms): 4 s (100 k-points) and 6 s (392 k-points) on 4 vCPUs (AMD EPYC).", "r²SCAN single point with band energies, 2 runs (4 atoms, 100 k-points): 4 s (bands at 8 k-points) and 6 s (bands at 68 k-points) on 4 vCPUs (AMD EPYC).", "r²SCAN+SOC single point with band energies, 2 runs (4 atoms, 100 k-points): 7 s (bands at 8 k-points) and 13 s (bands at 48 k-points) on 4 vCPUs (AMD EPYC).", "r²SCAN+SOC single point with band energies, 2 runs (4 atoms, 100 k-points): 7 s (bands at 106 k-points) and 8 s (bands at 143 k-points) on 16 vCPUs (AMD EPYC).", "Gaussian-process model of a hybrid's correction to the bands, 3 runs: 1 to 2 s each on 4 vCPUs (AMD EPYC), summing to 5 s.", "HSE06+SOC single point with band energies, 2 runs (4 atoms, 49 k-points, light settings): 27 s (bands at 20 k-points) and 35 s (bands at 28 k-points) on 16 vCPUs (AMD EPYC).", "BoltzTraP2, band interpolation and Boltzmann transport (4 atoms, 4 bands, 257 irreducible k-points): 5 s on 4 vCPUs (AMD EPYC).", "BoltzTraP2, band interpolation and search for valleys (4 atoms, 4 bands, 257 irreducible k-points): 4 s on 4 vCPUs (AMD EPYC).", "Together these used 24 vCPU-minutes."]}}